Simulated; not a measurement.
{"formula": "KCrF3", "space_group": "C2/m", "property": "Bader charges", "method": {"name": "r²SCAN+U (U = 1 eV on Cr), with Bader's analysis of the density", "program": "our DFT code", "known_error": "In our tests on over 100 crystals, our DFT code's and VASP's mean charges of an element differed by 0.01 e in the median, and by about 0.3 e at most, in perchlorates, where our DFT code's match a calculation with all the electrons."}, "notes": ["A Bader charge is not an oxidation state: in a salt it's usually smaller, and in an alloy it also counts how the atoms share the space.", "Our own script averages the atoms' charges, and gives any maximum of the density on a bond between two like atoms of a non-metal or metalloid to those atoms.", "The remaining notes are on the crystal's structure and ground state.", "In our tests on five chlorides and bromides, the gap in r²SCAN with a U was up to 1.5 eV too narrow. We have tested no fluoride, whose gap may be several eV too narrow.", "r²SCAN+U can choose the wrong magnetic order, or give one to a crystal that really has none."], "caution": "The crystal's structure or ground state is in some doubt; see the notes after the results.", "values": {"mean_charges_e": {"K": 0.9, "Cr": 1.59, "F": -0.83}, "mean_basin_volumes_Å3": {"K": 18.7, "Cr": 10.2, "F": 14.6}}, "structure": {"cell": {"a": 7.893, "b": 8.657, "c": 5.813, "beta": 132.88}, "sites": [["K", "4g", 0, 0.2477, 0], ["Cr", "2c", 0, 0, 0.5], ["Cr", "2d", 0, 0.5, 0.5], ["F", "4h", 0, 0.2278, 0.5], ["F", "4i", 0.2071, 0, 0.4138], ["F", "4i", 0.3127, 0, 0.0447]], "relaxed_in": "r²SCAN+U (U = 1 eV on Cr)", "starting_structure": "a measured one from the Crystallography Open Database"}, "ground_state": {"method": "r²SCAN+U", "program": "our DFT code", "energy_above_hull_meV_per_atom": 43, "magnetic_order": "antiferromagnetic"}, "notes_on_the_results": {"notes": ["The remaining notes are on the crystal's structure and ground state.", "The lowest calculated mixture of competing phases rests on the fitted energy of Cr, with which that metal's compounds are usually off by 0.1 eV for each of its atoms, and seldom by over 0.3. Alloys and other metal-rich compounds of Cr are left out in r²SCAN+U, and one of them might lower the mixture."]}, "run_times": {"this_property": ["Our DFT code, r²SCAN+U single point with Bader charges (20 atoms, 144 k-points, spin-polarised): 36 s on 16 vCPUs (AMD EPYC)."]}}